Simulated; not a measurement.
{"formula": "TlSrZnBr5", "space_group": "C2/c", "property": "Bader charges", "method": {"name": "r²SCAN+rVV10, with Bader's analysis of the density", "program": "our DFT code", "known_error": "In our tests on over 100 crystals, our DFT code's and VASP's mean charges of an element differed by 0.01 e in the median, and by about 0.3 e at most, in perchlorates, where our DFT code's match a calculation with all the electrons."}, "notes": ["Sites are numbered by element in the order of the structure's list, and are given only where an element's atoms differ by 0.05 e or more.", "A Bader charge is not an oxidation state: in a salt it's usually smaller, and in an alloy it also counts how the atoms share the space.", "Our own script averages the atoms' charges, and gives any maximum of the density on a bond between two like atoms of a non-metal or metalloid to those atoms.", "The values leave out spin–orbit coupling.", "The remaining notes are on the crystal's structure and ground state.", "Without spin–orbit coupling, the gap in r²SCAN+rVV10 of a halide of Tl or Pb is typically about 10% too narrow.", "With spin–orbit coupling a gap in r²SCAN+rVV10 is usually too narrow, so it needn't be nearer the real one than the gap without."], "structure": {"cell": {"a": 9.411, "b": 12.677, "c": 10.216, "beta": 113.14}, "sites": [["Tl", "4e", 0, 0.3586, 0.25], ["Sr", "4a", 0, 0, 0], ["Zn", "4e", 0, 0.6823, 0.25], ["Br", "4e", 0, 0.1095, 0.25], ["Br", "8f", 0.1343, 0.2117, 0.6393], ["Br", "8f", 0.1681, 0.4259, 0.9457]], "relaxed_in": "r²SCAN+rVV10", "starting_structure": "a calculated one from the Alexandria database"}, "values": {"mean_charges_e": {"Tl": 0.73, "Sr": 1.59, "Zn": 1.04, "Br": -0.67}, "charges_of_unlike_sites_e": {"Br1": -0.76, "Br2": -0.65, "Br3": -0.65}, "mean_basin_volumes_Å3": {"Tl": 34.6, "Sr": 19.5, "Zn": 13.9, "Br": 41.9}}, "ground_state": {"method": "r²SCAN+rVV10", "program": "our DFT code", "energy_above_hull_meV_per_atom": 60, "magnetic_order": "none"}, "run_times": {"this_property": ["Our DFT code, r²SCAN+rVV10 single point with Bader charges (16 atoms, 84 k-points): 25 s on 16 vCPUs (Intel Xeon)."]}}